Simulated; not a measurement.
{"formula": "Mg(BF4)2", "space_group": "C2/m", "property": "electronic permittivity and Born charges", "method": {"name": "HSE06 perturbation theory, with the ions held, on the structure from r²SCAN+rVV10", "program": "dft", "known_error": "In our tests of HSE06 on 19 crystals without moments, the electronic permittivity was typically 2% from the measured one, and at worst 35% too low."}, "notes": ["The indices and the reflectance, at normal incidence, hold well below the gap and above the vibrations, and the polarisability is by Clausius and Mossotti's relation. A single permittivity is a mean over directions, and the single index and the reflectance follow from the mean electronic permittivity. The principal indices are listed lowest first, and the birefringence is their spread.", "Tensors have x along a and y in the plane of a and b, and a Born tensor is that of the atom at its site's listed position, with a row for each direction of the field. An element's sites are numbered in the structure's order.", "The structure's stability wasn't tested in HSE06.", "The remaining notes are on the crystal's structure and ground state.", "The gap of a halide in r²SCAN+rVV10 is typically 25 to 35% too narrow, by our tests."], "values": {"electronic_permittivity": 1.8, "refractive_index": 1.34, "principal_refractive_indices": [1.34, 1.342, 1.342], "birefringence": 0.003, "reflectance_below_the_gap": 0.021, "electronic_polarisability_Å3_per_formula_unit": 6.08, "electronic_permittivity_tensor": [[1.8, 0, 0], [0, 1.8, 0], [0, 0, 1.79]], "born_charges_e": [{"site": "Mg", "mean": 2.2, "tensor": [[2.26, 0, -0.07], [0, 2.26, 0], [0.05, 0, 2.1]]}, {"site": "B", "mean": 2.39, "tensor": [[2.4, 0, 0.05], [0, 2.39, 0], [-0.02, 0, 2.37]]}, {"site": "F1", "mean": -0.91, "tensor": [[-1.35, 0, -0.46], [0, -0.57, 0], [-0.44, 0, -0.81]]}, {"site": "F2", "mean": -0.78, "tensor": [[-0.58, 0, 0.08], [0, -0.57, 0], [0.1, 0, -1.17]]}, {"site": "F3", "mean": -0.9, "tensor": [[-0.8, -0.38, 0.18], [-0.38, -1.19, 0.31], [0.16, 0.29, -0.72]]}]}, "structure": {"cell": {"a": 8.75, "b": 5.094, "c": 5.433, "beta": 89.83}, "sites": [["Mg", "2a", 0, 0, 0], ["B", "4i", 0.3407, 0, 0.2979], ["F", "4i", 0.2017, 0, 0.1639], ["F", "4i", 0.3171, 0, 0.543], ["F", "8j", 0.0748, 0.2758, 0.777]], "relaxed_in": "r²SCAN+rVV10", "starting_structure": "a calculated one, made by putting other elements into a structure from the Materials Project or the Crystallography Open Database and relaxing it with the learned potential PET-OMat"}, "ground_state": {"method": "r²SCAN+rVV10", "program": "dft", "energy_above_hull_meV_per_atom": 0, "magnetic_order": "none"}, "notes_on_the_results": {"notes": ["Light that passes straight through the layers has indices of 1.342 and 1.342, which differ by 0.000."]}, "run_times": {"this_property": ["HSE06 single point (11 atoms, 24 k-points): 7 s on 16 vCPUs (AMD EPYC).", "HSE06 DFPT permittivity and Born charges with their ground state (11 atoms, 24 k-points, further k-points of its own for the field's response): 23 s on 16 vCPUs (AMD EPYC).", "Together these used 8.0 vCPU-minutes."]}}